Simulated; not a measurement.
{"formula": "Zr2NiGa3", "space_group": "Cm", "property": "orbital make-up of the electronic states", "method": {"name": "r²SCAN, with Löwdin's projections of the states", "program": "our DFT code", "known_error": "In our tests on 61 crystals, our DFT code and VASP agreed within 0.05 eV on a centre and 1 point on a share nine times in ten, but another choice of orbitals often changes a share by 10 to 60% of itself, and typically moves a centre by 0.1 eV, or by 0.3 for an early metal's d and 0.7 for a metal's p."}, "notes": ["Our DFT code projects the states on free atoms' orbitals, made orthogonal by Löwdin's method, and our own script averages over energy, so counts and shares are approximate.", "A shell's centre is the mean energy of the middle 80% of its filled states, over all its element's atoms, and its marks are the means around their 10% and 90% points. Its count includes its share of the bonds, so a formally empty shell has one too.", "Energies are from the Fermi level, and states are counted down to −12 eV, or −17 for Zr 4d, Ga 4s and Ga 4p. A shell may have gaps between its marks, so its centre is a mean and needn't be a level. Weight in a distant band can pull a mark far out, and the centre too.", "Densities of states are of both spins, and are converged to about 5%, except beside narrow peaks and in dips. Those at the Fermi level are averaged over about 0.1 eV, so beside a steep edge they take in its tail.", "The rest of the states lies in shells that aren't named, such as most elements' outer s, or in no orbital, as between the atoms. Most metals' empty p shells aren't projected on, so their neighbours' counts and shares take in part of that weight."], "values": {"filled_shells": {"Zr 4d": {"electrons_per_atom": 3.1, "centre_eV": -1.99, "lower_mark_eV": -5.9, "upper_mark_eV": -0.3}, "Ni 3d": {"electrons_per_atom": 8.8, "centre_eV": -1.94, "lower_mark_eV": -3.0, "upper_mark_eV": -0.8}, "Ga 4s": {"electrons_per_atom": 1.0, "centre_eV": -7.04, "lower_mark_eV": -9.5, "upper_mark_eV": -3.0}, "Ga 4p": {"electrons_per_atom": 2.4, "centre_eV": -3.13, "lower_mark_eV": -7.4, "upper_mark_eV": -0.8}}, "states_at_the_fermi_level_per_eV_per_atom": 0.46, "mean_states_per_eV_per_atom_in_ranges_from_the_fermi_level": {"−1.5 to 0 eV": 0.77, "−0.3 to 0 eV": 0.66, "0 to 0.3 eV": 0.42, "0 to 1.5 eV": 0.42}, "shares_at_the_fermi_level_percent": {"Zr 4d": 58, "Ni 3d": 20, "Ga 4p": 17, "Ga 4s": 1, "the rest": 4}, "states_at_the_fermi_level_per_eV_per_atom_of_its_element": {"Zr 4d": 0.8, "Ni 3d": 0.54, "Ga 4s": 0.013, "Ga 4p": 0.16}}, "structure": {"cell": {"a": 9.796, "b": 4.132, "c": 6.56, "beta": 131.51}, "sites": [["Zr", "2a", 0, 0, 0], ["Zr", "2a", 0.0811, 0, 0.5786], ["Ni", "2a", 0.3699, 0, 0.5546], ["Ga", "2a", 0.3758, 0, 0.1747], ["Ga", "2a", 0.6835, 0, 0.9547], ["Ga", "2a", 0.7154, 0, 0.4199]], "relaxed_in": "r²SCAN", "starting_structure": "a calculated one from the Materials Project"}, "ground_state": {"method": "r²SCAN", "program": "our DFT code", "energy_above_hull_meV_per_atom": 20, "magnetic_order": "none"}, "notes_on_the_results": {"notes": ["Within 1.5 eV of the Fermi level the density of states, per eV and atom and averaged over about 0.1 eV, is highest (1.24) at the lower end of that range. Within 1.5 eV of the Fermi level it is lowest (0.36) at +0.50 eV."]}, "run_times": {"this_property": ["Our DFT code, r²SCAN single point with density of states (6 atoms, 10×10×10 k-mesh, 18×18×18 k-mesh for the density of states): 67 s on 16 vCPUs (AMD EPYC)."]}}